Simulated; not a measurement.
{"formula": "Hg2CdZnS4", "space_group": "I-42m", "property": "point defect", "of": {"defect": "Hg on Cd's site"}, "method": {"name": "HSE06 supercell at one k-point, with the atoms held where r²SCAN left them after a search in PBEsol, and corrected for its size", "program": "VASP 6.6.1, with our DFT code for the band gap and the permittivities, and pydefect 0.10.1 for the correction"}, "notes": ["Charges from +2 to −2 were calculated, in a supercell of 48 atoms whose images lie 10.8 Å apart. There, at one mean-value k-point, away from Γ, VASP relaxed 16 defect structures with PBEsol, and then, with r²SCAN, the best at each charge that the defect held. A relaxation stops, often at its first step in the second functional, once it is predicted to gain under 4 meV more in the first or 8 meV in the second, and that gain is counted. One that runs out of steps may have up to 50 meV left. The size correction (after Kumagai and Oba) uses a static permittivity of 12.9 to 16.5 by axis.", "An electron that might trap itself beside it wasn't sought. This Hg has no valence electron left to give once the defect's charge is 0, so at +2 the further holes are on the host's atoms. Only the nearest neighbours are listed, so longer bonds may be left out."], "caution": "Some of these results are doubtful; see the notes after them.", "structure": {"cell": {"a": 5.783, "c": 11.514}, "sites": [["Hg", "4d", 0, 0.5, 0.25], ["Cd", "2a", 0, 0, 0], ["Zn", "2b", 0, 0, 0.5], ["S", "8i", 0.2349, 0.2349, 0.3835]], "relaxed_in": "r²SCAN", "starting_structure": "a calculated one from the Alexandria database"}, "values": {"host_band_gap_eV": 1.37, "stable_charges": [2, 0], "further_charges_may_be_stable": true, "transition_levels": [{"charges": "+2/0", "above_valence_band_eV": 0.04, "below_conduction_band_eV": 1.33}]}, "ground_state": {"method": "r²SCAN", "program": "our DFT code", "energy_above_hull_meV_per_atom": 24, "magnetic_order": "none"}, "repeats": [{"of": "the study of a defect in HSE06", "report": ["Our DFT code repeated one HSE06 run for each charge that counts, on the structure that was picked from VASP's runs, with its own PAW files. Counting from the valence-band top, it has (+2/0) at 0.03 eV (0.04 eV). VASP's values are in brackets. The gap, the step from the supercell's k-point to the true valence-band top and the permittivity weren't repeated. Our DFT code's orbitals weren't examined, so VASP's runs decide which states count.", "VASP finds no acceptor level, and the states that our DFT code repeated give none."], "run_times": {"this_calculation": ["Our DFT code, HSE06 single point, 3 runs (48 atoms, 1 k-point): from 40 s to 49 s on 16 vCPUs (AMD EPYC), summing to 2.1 min.", "pydefect, finite-size charge corrections: 2 s on 4 vCPUs (Intel Xeon).", "Our DFT code, r²SCAN single point with band energies (8 atoms, 5×5×5 k-mesh, bands at 26 k-points): 11 s on 4 vCPUs (AMD EPYC).", "Together these used 35 vCPU-minutes."]}}], "notes_on_the_results": {"notes": ["VASP then ran HSE06 on two of the defect's structures and on the perfect cell, with the atoms held. Those are the states that were stable in r²SCAN or might become so, and the hybrid hasn't tested any other charge. The valence-band top is the perfect cell's highest level, moved by r²SCAN's step from its k-point to the true top, and the gap of 1.4 eV is HSE06's by our DFT code. These values leave out spin–orbit coupling, which hardly changes the ground state's gap.", "As the Fermi level rises through the gap, the defect's charge goes from +2 to 0. (+2/0) lies 0.04 eV above the valence-band top and 1.33 eV below the conduction-band bottom. It takes more than one electron at once, and there the charge +1 lies at most 0.04 eV higher (which is what a free hole adds to the charge of 0), so the size of any negative U isn't known. No negative state was found to be stable in the gap.", "Counting from the valence-band top, the study from r²SCAN's energies, in the same gap, has no level in the gap.", "At a charge of 0, it has 4 S at 2.57 Å, where Cd had 4 S at 2.55 Å. At a charge of +2, it has 3 S at 2.38 to 2.85 Å, where Cd had 4 S at 2.55 Å (of which 1 S is now 2.92 Å away), and lies 1.0 Å off the site, and 2 S atoms have moved 1.0 Å off their sites, and two S have formed a bond of 2.11 Å.", "That near the valence-band top, and at so high a charge, (+2/0) may not lie in the gap at all, given the error of the correction for the cell's size.", "The remaining notes are on the crystal's structure and ground state.", "Without spin–orbit coupling, a narrow gap in r²SCAN of a compound of Sb, Te, Hg or Tl can be too wide as well as too narrow."], "on_the_method": {"known_error": "This sort of defect wasn't checked systematically, but donors' levels deeper than 0.1 eV were 0.3 eV from measured ones on average, and anion vacancies' 0.5 eV."}}, "run_times": {"this_property": ["Our DFT code, HSE06 single point (8 atoms, 75 k-points): 32 s on 16 vCPUs (AMD EPYC).", "Our DFT code, r²SCAN single point with band energies (8 atoms, 5×5×5 k-mesh, bands at 4 k-points): 8 s on 4 vCPUs (AMD EPYC).", "Our DFT code, r²SCAN DFPT Γ-point phonons, permittivity and Born charges with their ground state (8 atoms, 200 k-points, further k-points of its own for the field's response): 52 s on 16 vCPUs (AMD EPYC).", "pydefect, finite-size charge corrections, 14 runs: 2 to 3 s each on 4 vCPUs (AMD EPYC), summing to 36 s.", "Its runs, timed or not, include those on the perfect crystal, and the semilocal search for the defect's structures."]}}